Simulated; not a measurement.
{"formula": "C19H16O", "space_group": "Cc", "property": "spin–orbit splittings at the band edges", "method": {"name": "r²SCAN with spin–orbit coupling", "program": "dft", "known_error": "In our tests on 11 semiconductors with no atom heavier than tellurium, r²SCAN's split-off energies were typically 5% under the measured ones (in Carrier and Wei, arXiv:cond-mat/0403409), while its gaps are usually too narrow, and its spin splittings have had only one test against measurement (Sakano et al., arXiv:1205.3005)."}, "notes": ["The bands, and so the gap, were made self-consistent with spin–orbit coupling, with no atom moved.", "Coordinates of k are in the reciprocal axes of the conventional cell.", "The remaining notes are on the crystal's structure and ground state.", "In a crystal of molecules, the gap in r²SCAN+rVV10 was typically 35 to 45% narrower than by G₀W₀ in our tests."], "structure": {"cell": {"a": 26.616, "b": 7.493, "c": 6.959, "beta": 103.32}, "sites": [["C", "4a", 0, 0.0735, 0], ["C", "4a", 0.0125, 0.2657, 0.5202], ["C", "4a", 0.0676, 0.2517, 0.5027], ["C", "4a", 0.0831, 0.3379, 0.3481], ["C", "4a", 0.1045, 0.1585, 0.6418], ["C", "4a", 0.1343, 0.3325, 0.3326], ["C", "4a", 0.1555, 0.1516, 0.6256], ["C", "4a", 0.1707, 0.239, 0.4717], ["C", "4a", 0.2454, 0.2029, 0.0815], ["C", "4a", 0.2588, 0.3467, 0.9766], ["C", "4a", 0.2826, 0.0757, 0.1611], ["C", "4a", 0.309, 0.3663, 0.9549], ["C", "4a", 0.3326, 0.0931, 0.1368], ["C", "4a", 0.3471, 0.2403, 0.0364], ["C", "4a", 0.4009, 0.2534, 0.0254], ["C", "4a", 0.4102, 0.4057, 0.5013], ["C", "4a", 0.4278, 0.4035, 0.0096], ["C", "4a", 0.4589, 0.2999, 0.5018], ["C", "4a", 0.4825, 0.4037, 0.0077], ["H", "4a", 0.011, 0.3279, 0.662], ["H", "4a", 0.039, 0.1131, -0.0006], ["H", "4a", 0.0545, 0.409, 0.2383], ["H", "4a", 0.0935, 0.0902, 0.7636], ["H", "4a", 0.1453, 0.4021, 0.2116], ["H", "4a", 0.1835, 0.0792, 0.7355], ["H", "4a", 0.2107, 0.2338, 0.4612], ["H", "4a", 0.2061, 0.1883, 0.0969], ["H", "4a", 0.2296, 0.4432, 0.9096], ["H", "4a", 0.2726, -0.038, 0.2412], ["H", "4a", 0.318, 0.4775, 0.8696], ["H", "4a", 0.3617, -0.0059, 0.1982], ["H", "4a", 0.3816, 0.3718, 0.3668], ["H", "4a", 0.3936, 0.3672, 0.6252], ["H", "4a", 0.4217, 0.1272, 0.0424], ["H", "4a", 0.4916, 0.1408, 0.9099], ["O", "4a", 0.4619, 0.1368, 0.5042]], "relaxed_in": "r²SCAN+rVV10", "starting_structure": "a measured one from the Crystallography Open Database"}, "values": {"r²SCAN_gap_without_the_coupling_eV": 2.41, "r²SCAN_gap_with_the_coupling_eV": 2.41, "valence_top_at": "zone-boundary point k = (0.5, 0.5, 0)", "conduction_bottom_at": "zone-boundary point k = (0.5, 0.5, 0)", "valence_spin_splitting_meV": 0, "valence_spin_splitting_coefficient_α_eV_Å": "under 0.05", "conduction_spin_splitting_meV": 0, "conduction_spin_splitting_coefficient_α_eV_Å": "under 0.05"}, "ground_state": {"method": "r²SCAN+rVV10", "program": "dft", "energy_above_hull_meV_per_atom": 174, "magnetic_order": "none"}, "notes_on_the_results": {"notes": ["Without the coupling, neither edge is a threefold level that lies clear of the other bands, so no split-off energy is given.", "Spins at the valence edge: the band's two branches lie within 1 meV of each other. Near the zone-boundary point k = (0.5, 0.5, 0) they have no splitting that is linear in k, or one with a coefficient under 0.05 eV Å.", "Spins at the conduction edge: the band's two branches lie within 1 meV of each other. Near the zone-boundary point k = (0.5, 0.5, 0) they have no splitting that is linear in k, or one with a coefficient under 0.05 eV Å.", "The remaining notes are on the crystal's structure and ground state.", "Its volume ends 7% smaller than in the measured structure from which it began. The calculation leaves out thermal and zero-point expansion."]}, "run_times": {"this_property": ["r²SCAN single point, 2 runs (72 atoms): 10 s (15 k-points) and 33 s (64 k-points) on 16 vCPUs (Intel Xeon).", "r²SCAN single point with band energies, 3 runs (72 atoms, 15 k-points): from 23 s (bands at 61 k-points) to 32 s (bands at 20 k-points) on 16 vCPUs, summing to 78 s.", "r²SCAN+SOC single point with band energies (72 atoms, 15 k-points, with a search for the band edges over many further k-points): 95 s on 16 vCPUs (Intel Xeon).", "Together these used 58 vCPU-minutes."]}}